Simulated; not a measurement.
{"material": "amorphous SiO₂/largely crystalline HfO₂ with an oxide layer of 75% Ac and 25% Ce", "family": "dipole layers between amorphous silica and largely crystalline hafnia", "design": {"dopant": "Ac", "codopant": "Ce", "share": 25}, "added_cations_1e14_per_cm2": {"Ac": 5.44, "Ce": 1.81}, "method": "Learned potentials made this structure. NEP89 quenched the two films, and PET-MAD relaxed them, and then, with every mass set to 25 u, melted the middle of the stack at 5000 K, held it at 3200 K for 4.5 ps, cooled it to 1400 K in 9 ps and then to 100 K, and relaxed it. r²SCAN at 500 eV (PAW, Γ point, dipole correction) then relaxed it for up to 12 steps, towards 0.12 eV/Å. Atoms tagged 0 stayed where the potentials put them, and those tagged 2 moved as one body. The undoped stacks' and crystalline oxides' values were calculated beforehand in the DFT code, with the same PAW files. A threshold shift is the vacuum step of a blank, which is the same stack with a layer of HfO₂, less this stack's.", "check_against_measurements": "This method missed its check: for six elements, differences between mean shifts were 0.32 V off, where 0.25 was allowed and predicting no change gives 0.44. That supports a large change's direction, and not its size. The other quantities are unchecked. No measured shift was compared for Ac. No measured shift was compared for Ce.", "limits": "There is no silicon channel, gate metal or fixed charge, and the layer was put at the interface by hand. The potentials have no explicit long-range electrostatics. PET-MAD's energies favour large dipoles more than r²SCAN's do, so it probably exaggerates differences between layers. The slab's free faces can set its gap. The melt's height is fixed by an assumed volume for each oxide, which the added thickness mostly repeats.", "note": "This is one small glass. Its step scatters from glass to glass by 0.6 to 1.2 V, depending on the layer, so only the mean of many is a prediction. A state's shares are as the DFT code divides it among the atoms, and another division would give other shares.", "zero_of_the_shifts": "The blank only adds HfO₂ to HfO₂, which should shift nothing, yet its vacuum step lies 0.26 ± 0.05 V from that of the stack with no layer, for an unknown cause. So the zero of these shifts is unsure by about that much, and those from the blank were mostly more negative than the measured ones.", "threshold_shift_of_all_cells_V": {"mean": -0.518, "standard_error": 0.067, "cells": 126, "mean_from_the_stack_with_no_layer": -0.249}, "r2SCAN": {"vacuum_step_hafnia_less_silica_eV": -0.857, "slab_gap_eV": 1.736, "highest_filled_state_shares": {"O": 0.95, "Si": 0.0, "Hf": 0.05, "Ac": 0.0, "Ce": 0.0}, "lowest_empty_state_shares": {"O": 0.05, "Si": 0.0, "Hf": 0.0, "Ac": 0.0, "Ce": 0.95}, "threshold_shift_V": -0.783, "largest_force_left_eV_per_angstrom": 0.145, "dopants": {"Ac": {"effective_coordination_number": 5.56, "oxygen_bond_angstrom": 2.535, "share_of_its_oxygens_on_Si": 0.53, "share_of_its_oxygens_on_Hf": 0.6}, "Ce": {"effective_coordination_number": 5.39, "oxygen_bond_angstrom": 2.26, "share_of_its_oxygens_on_Si": 0.25, "share_of_its_oxygens_on_Hf": 0.58}}, "Si_O_Si_bridges": 39, "oxygens_on_one_Si": 18, "O_O_bonds": 0}, "HSE06_on_that_structure": {"vacuum_step_hafnia_less_silica_eV": -0.965, "slab_gap_eV": 3.229}, "structure_from_the_learned_potentials": {"cell_angstrom": [10.5, 10.5, 30.0], "elements": "O O Si O Si O Si O O O O Si O Si O O Si O O O O O O Si O O O O Si O O O Si Si Si O O Si O O Si O Si O O Si Si O O Si O Si Si O Si Si O O O O O O O O O O O Si O O Si Si O O Hf Hf O O O Hf Hf O O O O Hf Hf O Hf O Hf Hf O O O O O O O Hf Hf O O O O O O O O O Hf Hf O O O Hf Hf O O Hf O Hf O O O O Hf O Hf Hf O Hf Hf O O O O O Hf O Hf O O O O O Ac O O O O O O Ce Ce O O O Ac Ac O O Ac Ac Ac", "tags": "000011001110110101010000001100001000010110110011101011110100011001001010111221221112122122212111212211112111122112121222212221112221122212121221111111111111111111111", "positions_angstrom": [[2.664, 7.051, 7.706], [5.564, 3.476, 8.177], [6.219, 0.589, 7.207], [2.446, 10.055, 9.117], [5.506, 6.195, 15.678], [8.086, 10.036, 10.484], [6.163, 3.412, 6.677], [1.375, 8.033, 5.673], [6.037, 10.282, 15.511], [7.318, 6.625, 10.541], [9.848, 6.373, 14.558], [8.824, 4.387, 7.495], [5.047, 6.476, 12.353], [5.55, 2.613, 11.686], [7.292, 1.156, 8.319], [1.055, 5.684, 10.788], [5.41, 6.345, 6.183], [3.882, 7.108, 10.071], [6.736, 7.254, 5.874], [0.25, 10.494, 10.214], [0.376, 8.959, 7.925], [8.032, 5.595, 8.175], [9.531, 3.603, 8.735], [0.558, 3.048, 8.757], [3.46, 4.846, 8.756], [6.916, 9.828, 6.473], [6.555, 3.489, 12.579], [4.578, 1.816, 12.753], [0.179, 8.973, 6.326], [4.008, 6.889, 5.489], [3.392, 2.081, 8.777], [5.607, 4.732, 5.86], [1.198, 4.285, 11.543], [7.649, 8.38, 6.665], [3.836, 6.4, 8.633], [9.908, 4.815, 6.354], [5.872, 1.86, 6.21], [9.421, 0.314, 11.106], [5.21, 6.528, 7.782], [1.303, 8.2, 10.386], [0.197, 4.999, 14.341], [7.77, 8.082, 8.275], [3.992, 7.514, 11.645], [9.726, 6.977, 9.565], [9.162, 8.438, 6.027], [3.307, 0.58, 8.155], [8.157, 6.83, 9.207], [6.178, 1.435, 10.72], [2.639, 4.127, 12.29], [0.934, 4.253, 6.249], [6.628, 5.763, 16.69], [4.21, 3.451, 9.041], [7.504, 1.006, 9.928], [7.986, 8.659, 14.06], [0.995, 9.364, 9.327], [6.942, 8.943, 15.238], [0.987, 2.714, 5.627], [4.631, 3.438, 10.61], [1.383, 4.032, 7.778], [1.86, 5.415, 5.616], [4.829, 0.07, 7.903], [1.073, 3.11, 10.355], [8.829, 1.771, 10.573], [2.594, 0.757, 6.7], [7.766, 3.491, 6.695], [0.125, 4.359, 12.797], [0.278, 0.039, 5.82], [2.464, 6.873, 6.086], [4.204, 9.086, 11.814], [0.528, 1.597, 8.009], [0.208, 7.067, 10.84], [1.073, 1.298, 6.479], [7.635, 6.402, 20.043], [3.835, 3.361, 16.127], [8.596, 8.175, 20.312], [2.323, 8.486, 24.09], [0.853, 8.488, 22.696], [1.213, 3.348, 17.155], [8.824, 8.497, 22.489], [2.325, 1.484, 24.089], [2.619, 5.049, 16.986], [9.827, 7.991, 18.673], [10.114, 6.716, 20.866], [1.178, 10.237, 24.511], [9.653, 4.689, 18.744], [2.324, 4.982, 24.087], [10.241, 3.235, 22.974], [1.96, 1.605, 19.131], [7.578, 4.987, 24.074], [3.622, 6.734, 24.46], [4.987, 6.736, 22.984], [5.713, 1.7, 20.153], [3.621, 10.235, 24.465], [3.885, 6.376, 15.948], [1.008, 6.159, 17.431], [4.695, 9.116, 17.838], [8.824, 1.486, 22.492], [3.188, 3.873, 18.623], [0.856, 4.984, 22.691], [4.985, 10.236, 22.987], [3.664, 5.014, 20.318], [7.446, 3.039, 20.45], [9.872, 1.892, 18.551], [3.235, 6.383, 18.757], [3.57, 8.49, 22.504], [0.907, 8.629, 15.869], [5.069, 1.425, 18.256], [6.918, 8.801, 19.374], [5.006, 10.429, 20.785], [6.099, 8.487, 22.691], [4.988, 3.235, 22.984], [3.249, 2.013, 17.579], [1.632, 5.015, 20.243], [6.102, 1.484, 22.697], [10.119, 3.151, 20.848], [10.243, 6.736, 22.973], [1.071, 6.832, 19.335], [8.874, 6.739, 24.442], [6.431, 10.234, 24.509], [7.576, 8.487, 24.076], [8.827, 4.988, 22.489], [9.608, 2.417, 16.527], [1.177, 3.236, 24.511], [8.873, 10.239, 24.452], [3.574, 1.483, 22.503], [7.355, 0.813, 19.244], [8.917, 1.5, 20.32], [9.925, 7.474, 12.169], [7.579, 1.485, 24.08], [10.239, 10.239, 22.977], [3.622, 3.231, 24.46], [6.459, 9.998, 17.881], [8.559, 4.768, 20.43], [6.102, 4.987, 22.69], [6.432, 3.239, 24.505], [1.18, 6.733, 24.505], [4.78, 6.626, 20.864], [8.872, 3.238, 24.445], [3.494, 5.424, 13.507], [3.573, 4.982, 22.504], [0.931, 3.344, 19.186], [0.855, 1.487, 22.695], [6.433, 6.738, 24.504], [4.769, 3.346, 20.797], [9.851, 3.992, 15.28], [1.804, 5.172, 14.783], [3.321, 9.009, 15.484], [1.98, 9.875, 13.678], [7.682, 2.486, 16.37], [5.829, 7.698, 15.036], [7.675, 8.791, 16.703], [9.657, 10.15, 20.633], [5.4, 5.096, 14.456], [4.19, 8.464, 19.882], [10.376, 9.096, 14.103], [1.986, 8.599, 19.501], [2.747, 7.062, 12.697], [2.636, 0.383, 16.679], [8.99, 6.348, 16.949], [2.828, 0.417, 11.851], [9.857, 0.162, 12.616], [10.046, 0.647, 15.931], [0.606, 10.13, 17.972], [7.519, 6.307, 12.733], [5.91, 2.585, 14.943]]}, "structure_after_r2SCAN": {"cell_angstrom": [10.5, 10.5, 30.0], "elements": "O O Si O Si O Si O O O O Si O Si O O Si O O O O O O Si O O O O Si O O O Si Si Si O O Si O O Si O Si O O Si Si O O Si O Si Si O Si Si O O O O O O O O O O O Si O O Si Si O O Hf Hf O O O Hf Hf O O O O Hf Hf O Hf O Hf Hf O O O O O O O Hf Hf O O O O O O O O O Hf Hf O O O Hf Hf O O Hf O Hf O O O O Hf O Hf Hf O Hf Hf O O O O O Hf O Hf O O O O O Ac O O O O O O Ce Ce O O O Ac Ac O O Ac Ac Ac", "tags": "000011001110110101010000001100001000010110110011101011110100011001001010111221221112122122212111212211112111122112121222212221112221122212121221111111111111111111111", "positions_angstrom": [[2.664, 7.051, 7.706], [5.564, 3.476, 8.177], [6.219, 0.589, 7.207], [2.446, 10.055, 9.117], [5.246, 5.544, 15.526], [8.062, 9.954, 10.391], [6.163, 3.412, 6.677], [1.375, 8.033, 5.673], [5.828, 9.586, 15.445], [7.226, 6.581, 10.496], [9.334, 5.526, 14.495], [8.824, 4.387, 7.495], [4.858, 6.132, 12.325], [5.534, 2.466, 11.62], [7.292, 1.156, 8.319], [1.011, 5.531, 10.698], [5.41, 6.345, 6.183], [3.855, 7.103, 10.082], [6.736, 7.254, 5.874], [0.234, 10.415, 10.25], [0.376, 8.959, 7.925], [8.032, 5.595, 8.175], [9.531, 3.603, 8.735], [0.558, 3.048, 8.757], [3.46, 4.846, 8.756], [6.916, 9.828, 6.473], [6.649, 3.232, 12.469], [4.54, 1.685, 12.668], [0.179, 8.973, 6.326], [4.008, 6.889, 5.489], [3.392, 2.081, 8.777], [5.607, 4.732, 5.86], [1.085, 4.111, 11.441], [7.649, 8.38, 6.665], [3.836, 6.4, 8.633], [9.908, 4.815, 6.354], [5.872, 1.86, 6.21], [9.353, 0.233, 11.086], [5.21, 6.528, 7.782], [1.312, 8.12, 10.362], [-0.092, 4.347, 14.175], [7.77, 8.082, 8.275], [3.88, 7.283, 11.714], [9.687, 6.975, 9.61], [9.162, 8.438, 6.027], [3.307, 0.58, 8.155], [8.122, 6.826, 9.22], [6.073, 1.274, 10.626], [2.48, 3.822, 12.199], [0.934, 4.253, 6.249], [6.186, 4.908, 16.608], [4.21, 3.451, 9.041], [7.466, 0.925, 9.91], [7.824, 8.196, 13.905], [0.997, 9.318, 9.336], [6.803, 8.309, 15.109], [0.987, 2.714, 5.627], [4.667, 3.416, 10.601], [1.383, 4.032, 7.778], [1.86, 5.415, 5.616], [4.829, 0.07, 7.903], [1.048, 2.94, 10.292], [8.763, 1.7, 10.579], [2.594, 0.757, 6.7], [7.766, 3.491, 6.695], [-0.104, 4.051, 12.542], [0.278, 0.039, 5.82], [2.464, 6.873, 6.086], [4.084, 8.819, 12.134], [0.528, 1.597, 8.009], [0.232, 6.96, 10.836], [1.073, 1.298, 6.479], [7.496, 5.522, 19.447], [3.601, 2.74, 15.939], [8.317, 7.358, 20.033], [1.978, 7.604, 23.819], [0.508, 7.607, 22.425], [0.996, 2.545, 16.921], [8.479, 7.615, 22.218], [1.98, 0.602, 23.818], [2.347, 4.348, 16.733], [9.619, 7.224, 18.478], [9.771, 5.82, 20.602], [0.833, 9.356, 24.24], [9.376, 3.682, 18.438], [1.979, 4.1, 23.816], [9.896, 2.354, 22.703], [1.798, 0.82, 18.892], [7.233, 4.106, 23.803], [3.277, 5.853, 24.189], [4.642, 5.855, 22.713], [5.461, 0.869, 19.932], [3.276, 9.353, 24.194], [3.602, 5.771, 15.666], [0.675, 5.312, 17.289], [4.401, 8.308, 17.61], [8.479, 0.605, 22.221], [2.876, 3.123, 18.388], [0.511, 4.103, 22.42], [4.64, 9.354, 22.716], [3.382, 4.174, 20.069], [7.183, 2.192, 20.19], [9.719, 0.977, 18.332], [2.972, 5.598, 18.513], [3.225, 7.608, 22.233], [0.835, 8.009, 15.572], [4.845, 0.649, 18.028], [6.588, 7.95, 19.183], [4.714, 9.576, 20.512], [5.754, 7.606, 22.42], [4.643, 2.354, 22.713], [3.041, 1.302, 17.326], [1.353, 4.22, 20.035], [5.757, 0.603, 22.426], [9.851, 2.312, 20.597], [9.898, 5.855, 22.702], [0.814, 6.031, 19.14], [8.53, 5.858, 24.171], [6.086, 9.352, 24.238], [7.232, 7.606, 23.805], [8.482, 4.107, 22.218], [9.498, 1.692, 16.319], [0.832, 2.355, 24.24], [8.528, 9.357, 24.181], [3.229, 0.601, 22.232], [7.095, -0.055, 19.046], [8.677, 0.644, 20.039], [10.041, 7.276, 12.233], [7.234, 0.604, 23.809], [9.894, 9.357, 22.706], [3.277, 2.35, 24.189], [6.151, 9.224, 17.677], [8.309, 3.904, 20.122], [5.757, 4.106, 22.419], [6.087, 2.358, 24.234], [0.835, 5.852, 24.234], [4.527, 5.75, 20.611], [8.527, 2.356, 24.174], [3.294, 5.071, 13.455], [3.228, 4.101, 22.232], [0.705, 2.522, 18.953], [0.51, 0.606, 22.424], [6.088, 5.856, 24.232], [4.462, 2.488, 20.534], [9.795, 3.048, 14.896], [1.495, 4.62, 14.64], [3.207, 8.463, 15.024], [1.726, 9.669, 13.527], [7.589, 1.894, 16.315], [5.775, 6.988, 14.924], [7.501, 8.087, 16.579], [9.36, 9.283, 20.415], [5.17, 4.529, 14.242], [3.973, 7.606, 19.606], [10.198, 8.856, 13.991], [1.769, 7.764, 19.362], [2.585, 6.769, 12.696], [2.458, -0.283, 16.399], [8.581, 5.543, 16.892], [2.731, 0.278, 11.831], [9.654, 0.04, 12.618], [9.814, -0.127, 15.71], [0.52, 9.318, 17.747], [7.384, 5.79, 12.623], [5.82, 2.176, 14.874]]}, "run_times": ["melt and quench of 2 cells with the learned potential PET-MAD, 64 runs (165 atoms): 2,107 to 7,137 s each on 4 vCPUs (AMD EPYC, Intel Xeon).", "r²SCAN relaxation, 128 runs (165 atoms): 450 to 18,720 s each on 16 vCPUs (AMD EPYC, Intel Xeon).", "HSE06 single point, 4 runs (165 atoms): 809 to 3,202 s each on 16 vCPUs (AMD EPYC, Intel Xeon)."]}